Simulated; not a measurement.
{"formula": "Ba2PtZrO6", "space_group": "Fm-3m", "property": "point defect", "of": {"defect": "N on O's site"}, "method": {"name": "r²SCAN supercell at one k-point, searched from several starting structures in PBEsol, corrected for its size, and set against HSE06's band edges", "program": "VASP 6.6.1, with our DFT code for the band edges and the permittivity, and pydefect 0.10.1 for the correction", "known_error": "Twenty-four acceptors' levels were 0.26 eV from measured ones on average, and mostly too deep; formation energies were 0.5 eV off for Schottky and Frenkel pairs, nearly all in halides, and a like calculation of neutral oxygen vacancies was 0.8 eV off."}, "notes": ["Charges from +1 to −1 were calculated, in a supercell of 60 atoms whose images lie 10.1 Å apart. There, at one mean-value k-point, away from Γ, VASP relaxed eight defect structures with PBEsol, and then, with r²SCAN, the best at each charge that the defect held. A relaxation stops, often at its first step in the second functional, once it is predicted to gain under 4 meV more in the first or 8 meV in the second, and that gain is counted. One that runs out of steps may have up to 50 meV left. The size correction (after Kumagai and Oba) uses a static permittivity of 19.7.", "N₂ and O₂ are taken as no richer than at 1000 K and 1 bar, and all else is at 0 K.", "Each charge's spin was chosen at a k-point that splits degenerate levels, and in PBEsol unless another came close there, so a higher one may be the true one. Only the nearest neighbours are listed, so longer bonds may be left out. In such a compound of Pt, HSE06's gap may be too wide as well as too narrow, and the levels' depths err with it. The edges' error also passes into the formation energies of charged states, and of those with a shallow or localised carrier.", "The remaining notes are on the crystal's structure and ground state.", "In our tests on compounds of Rh, Ir, Pd, Pt or Au with oxygen or a halogen, the gap in r²SCAN was typically 30 to 50% narrower than HSE06's, which may itself be too wide.", "With spin–orbit coupling a gap in r²SCAN is usually too narrow, so it needn't be nearer the real one than the gap without."], "values": {"host_band_gap_eV": 3.31, "stable_charges": [1, 0, -1], "transition_levels": [{"charges": "+1/0", "above_valence_band_eV": 1.29, "below_conduction_band_eV": 2.02}, {"charges": "0/-1", "above_valence_band_eV": 1.71, "below_conduction_band_eV": 1.6}], "formation_energy_with_fermi_level_at_valence_band_top_eV": {"+1": 2.61, "0": 3.9, "-1": 5.61}, "formation_energy_with_fermi_level_in_mid_gap_eV": 3.9, "growth_for_these_energies": {"favours_the_defect": "most", "chemical_potentials_from_elements_at_0_K_eV": {"N": -1.03, "O": -1.55}, "in_equilibrium_with": ["N₂ gas at 1000 K and 1 bar", "elemental Pt", "solid BaZrO₃ from the Materials Project", "solid Ba₄Pt₃O₉ from the Materials Project"]}, "unpaired_electrons": {"+1": 2, "0": 1, "-1": 0}, "capture_of_a_carrier": {"charge_before": -1, "captures": "hole", "zero_phonon_line_eV": 1.71, "relaxation_energy_eV": 0.64, "mean_phonon_energy_meV": 56, "huang_rhys_factor": 11.5, "classical_barrier_to_nonradiative_capture_eV": 0.44, "emission_peak_if_radiative_eV": 1.07, "emission_width_at_300_K_eV": 0.5}}, "structure": {"cell": {"a": 8.211}, "sites": [["Ba", "8c", 0.25, 0.25, 0.25], ["Pt", "4a", 0, 0, 0], ["Zr", "4b", 0.5, 0.5, 0.5], ["O", "24e", 0.2464, 0, 0]], "relaxed_in": "r²SCAN", "starting_structure": "a calculated one from the Alexandria database"}, "ground_state": {"method": "r²SCAN", "program": "our DFT code", "energy_above_hull_meV_per_atom": 0, "magnetic_order": "none"}, "notes_on_the_results": {"notes": ["Aligned by the mean electrostatic potential, HSE06's valence-band top lies 0.90 eV below r²SCAN's, and its conduction-band bottom 0.47 eV above r²SCAN's, whose gap is 1.95 eV with the supercell's settings. These values leave out spin–orbit coupling, which narrows the ground state's gap by 0.12 eV. Unless it is said below, a deep level stays put while those edges move, so its depth changes by that edge's shift.", "At a charge of −1, it has 1 Zr at 1.97 Å, 1 Pt at 1.99 Å and 4 Ba at 2.88 Å, where O had 1 Pt at 2.02 Å, 1 Zr at 2.08 Å and 4 Ba at 2.90 Å. At a charge of 0, with one unpaired electron and 63% of the atoms' spin on one N, it has 1 Pt at 1.94 Å, 1 Zr at 2.15 Å and 4 Ba at 2.94 Å, where O had 1 Pt at 2.02 Å, 1 Zr at 2.08 Å and 4 Ba at 2.90 Å. At a charge of +1, with two unpaired electrons and 77% of the atoms' spin on one N and one Pt, it has 1 Pt at 1.87 Å, 1 Zr at 2.28 Å and 4 Ba at 2.99 Å, where O had 1 Pt at 2.02 Å, 1 Zr at 2.08 Å and 4 Ba at 2.90 Å.", "At a charge of −1 the defect can capture a hole from the valence-band top, which frees 1.71 eV. The atoms then move, by 2.2 amu^½ Å in mass-weighted distance, and give 0.64 eV to phonons, so the emission peaks at 1.07 eV. Of that relaxation, 0.24 eV is the correction for the cell's size, mostly for the ions' polarisation beyond it. The motion and its forces are only those within the cell. By the forces that set off that motion, the phonons' mean energy is 56 meV, and so the Huang–Rhys factor is 12. That makes the band 0.45 eV wide at half its height in the cold, and 0.50 eV at 300 K. The two states' parabolas cross 0.44 eV up, which is the classical barrier to capture without light. Any error in HSE06's gap passes into these energies. Stiff modes rule the phonons' mean energy, so the Huang–Rhys factor is a lower bound. The hole is taken from its band's edge, though by this method it first traps itself in this crystal, by perhaps 0.27 eV, which would lower the zero-phonon line by as much. In our tests in GaN, this method's emission peaks were 0.15 to 0.9 eV too low."]}, "run_times": {"this_property": ["Our DFT code, HSE06 single point (10 atoms, 4×4×4 k-mesh): 10 s on 16 vCPUs (AMD EPYC).", "Our DFT code, r²SCAN single point with band energies (10 atoms, 5×5×5 k-mesh, bands at 4 k-points): 10 s on 4 vCPUs (Intel Xeon).", "Our DFT code, r²SCAN DFPT Γ-point phonons, permittivity and Born charges with their ground state (10 atoms, 5×5×5 k-mesh, further k-points of its own for the field's response): 25 s on 16 vCPUs (AMD EPYC).", "pydefect, finite-size charge corrections, 9 runs: 2 to 3 s each on 4 vCPUs (AMD EPYC), summing to 19 s.", "Its runs, timed or not, include those on the perfect crystal, and any on an element, but not those behind its hull of competing phases."]}}